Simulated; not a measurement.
{"material": "amorphous Ta₅₃Zr₂₆Ti₁₆Ge₅ oxide", "family": "optical oxide films and glasses", "design": {"base": "Ta", "second": "Zr", "second_percent": 26, "third": "Ge", "third_percent": 5, "fourth": "Ti", "fourth_percent": 16}, "nominal_atomic_percent": {"Ge": 1.53, "O": 69.37, "Ta": 16.23, "Ti": 4.9, "Zr": 7.96}, "method": "One cell of this glass, which learned potentials quenched from the melt and DFT then relaxed. One cell's values scatter about the glass's. Springs kept the hot anions from pairing. So fast a quench leaves more disorder than a real glass has, and the composition may really crystallise or unmix. VASP then calculated the cells in r²SCAN+rVV10 at one k-point, without spin. A cell counts as relaxed if no force is over 0.15 eV/Å. A learned potential proposes how the ions follow a strain or a field, and directions in which it slides are pinned. That can leave one cell's modulus a fifth too high. The moduli are Voigt's averages, an upper bound. Neighbours are counted within 1.32 times the cation's usual distance to its three nearest anions, and their means are over the cations. The mean bond length averages each kind of bond's median. The formation energy is from the elements' crystals and molecules, whose runs had their own cutoff and k-meshes, with no correction. The electrons' responses are plain r²SCAN's. The spectrum is of independent electrons on a finer mesh, with the empty bands raised by HSE06's shift. Tauc's line is fitted where α is 30,000 to 200,000 per cm, and no gap is given where it ends well below the cells' lowest transitions. The index is at 633 nm, from ε∞ in a finite field, with that spectrum's dispersion.", "check_against_measurements": {"summary": "Against measurements on dense films and bulk glasses of oxides and oxynitrides, this method's mean error, and its root-mean-square error in a change, were: density 1% low and 5% (45 cases); Young's modulus 18% low and 21% (29 cases); index 1% high and 3% (34 cases); dielectric constant κ 3% low and 37% (76 cases); Tauc gap 13% low and 23% (31 cases, and 1 with no value). Over amorphous materials of all sorts, they were 1% high and 2% for 50 bond lengths, and 1% high and 13% for 53 coordination numbers. No formation energy or thermal conductivity was compared.", "properties": {"density": {"bar": "met", "least_change_taken_as_resolved": "12%"}, "Young's modulus": {"bar": "missed, with an error in a change of 21% (23% among films), against a bar of 11% and 64% for predicting no change", "least_change_taken_as_resolved": "26%"}, "refractive index": {"bar": "missed, with an error in a change of 4.1% among films, against a bar of 3.5% and 19% for predicting no change", "least_change_taken_as_resolved": "7%"}, "dielectric constant κ": {"bar": "missed, with an error in a change of 37% (45% among films), against a bar of 15% and 90% for predicting no change", "least_change_taken_as_resolved": "57%"}, "Tauc gap": {"bar": "missed, with an error in a change of 23%, against a bar of 9% and 39% for predicting no change", "least_change_taken_as_resolved": "26%"}, "mean bond length": {"bar": "missed, with an error in a change of 2.7% among films, against a bar of 2% and 22% for predicting no change", "least_change_taken_as_resolved": "4%"}, "mean coordination number": {"bar": "missed, with an error in a change of 13% (15% among films), against a bar of 10% and 69% for predicting no change", "least_change_taken_as_resolved": "17%"}}}, "atoms_in_the_cell": {"Ge": 2, "O": 68, "Ta": 16, "Ti": 4, "Zr": 8}, "density_g_per_cm3": 6.317, "youngs_modulus_gpa": 92.837, "mean_coordination": 5.633, "mean_bond_length_angstrom": 1.993, "formation_energy_ev_per_atom": -3.116, "bulk_modulus_gpa": 66.216, "shear_modulus_gpa": 36.656, "failures": [], "structure_from_the_learned_potential": {"cubic_cell_side_angstrom": 11.019, "positions_angstrom": {"Ge": [[4.514, 1.871, 5.517], [4.272, 5.763, 5.196]], "O": [[8.386, 6.441, 5.49], [8.244, 6.556, 0.132], [5.218, 4.6, 4.32], [5.122, 0.084, 3.186], [7.516, 0.458, 8.531], [0.635, 3.579, 4.591], [10.134, 8.666, 1.391], [1.68, 2.095, 7.355], [6.584, 9.592, 4.847], [6.027, 1.868, 4.679], [9.876, 2.2, 8.414], [9.06, 10.562, 3.214], [9.813, 4.309, 6.695], [2.672, 4.668, 5.614], [8.829, 10.791, 0.422], [7.335, 8.196, 7.544], [10.444, 1.833, 1.258], [0.863, 7.388, 6.984], [0.8, 10.358, 0.78], [3.493, 4.304, 9.07], [9.834, 4.419, 1.808], [0.092, 6.524, 10.895], [7.026, 3.982, 6.93], [0.104, 9.041, 5.151], [3.421, 8.469, 7.373], [10.758, 3.958, 10.497], [0.807, 4.716, 8.331], [8.194, 0.431, 5.324], [0.331, 0.27, 3.402], [7.348, 1.674, 2.489], [2.053, 4.341, 0.288], [8.2, 2.852, 10.742], [10.915, 6.341, 4.715], [3.263, 10.853, 1.184], [8.8, 8.818, 5.426], [3.082, 2.078, 10.809], [4.845, 7.97, 9.558], [0.842, 0.756, 9.722], [1.676, 10.208, 7.61], [1.198, 5.03, 2.473], [6.956, 9.915, 2.058], [4.288, 5.714, 0.267], [5.64, 3.354, 9.983], [4.854, 8.51, 1.175], [3.704, 0.232, 9.049], [8.058, 3.855, 4.186], [3.094, 2.158, 4.509], [2.167, 7.633, 1.14], [7.929, 8.658, 10.051], [4.468, 5.775, 7.018], [0.147, 1.05, 5.625], [3.951, 0.299, 5.979], [9.555, 7.111, 7.834], [0.121, 8.705, 9.443], [7.548, 7.516, 2.864], [4.763, 3.249, 1.709], [8.739, 5.04, 9.328], [5.553, 7.152, 5.294], [5.54, 9.834, 7.433], [6.467, 6.138, 8.7], [2.996, 6.539, 4.186], [4.441, 2.932, 6.925], [5.831, 0.406, 0.107], [1.527, 2.401, 2.361], [2.451, 9.212, 10.2], [9.772, 10.474, 7.048], [2.311, 6.848, 9.479], [7.144, 4.561, 1.55]], "Ta": [[0.449, 3.601, 1.275], [10.067, 10.59, 4.978], [5.049, 10.397, 1.47], [0.693, 8.372, 0.239], [7.056, 0.242, 3.637], [1.657, 8.431, 8.304], [8.143, 7.017, 9.1], [1.301, 1.913, 4.161], [4.096, 3.681, 0.053], [10.19, 7.502, 6.029], [8.568, 4.588, 0.401], [10.308, 0.057, 1.65], [7.21, 7.821, 4.621], [3.78, 7.469, 11.01], [2.478, 0.302, 10.485], [1.432, 5.396, 4.234]], "Ti": [[8.279, 4.543, 5.768], [3.784, 10.375, 7.464], [10.04, 3.947, 8.473], [1.224, 5.394, 10.035]], "Zr": [[7.597, 10.232, 7.005], [6.364, 3.466, 3.081], [5.55, 4.296, 8.188], [7.578, 1.019, 10.402], [0.199, 0.801, 7.813], [2.489, 3.804, 7.44], [5.334, 7.691, 7.661], [8.164, 8.531, 1.05]]}}, "structure_relaxed_by_dft": {"cubic_cell_side_angstrom": 10.99, "positions_angstrom": {"Ge": [[4.504, 1.86, 5.478], [4.276, 5.745, 5.192]], "O": [[8.344, 6.416, 5.458], [8.25, 6.583, 0.125], [5.276, 4.607, 4.33], [5.054, 0.118, 3.228], [7.464, 0.502, 8.551], [0.655, 3.572, 4.576], [10.072, 8.695, 1.377], [1.712, 2.091, 7.263], [6.542, 9.588, 4.822], [6.051, 1.862, 4.688], [9.85, 2.232, 8.337], [8.996, 10.53, 3.201], [9.856, 4.405, 6.664], [2.69, 4.653, 5.583], [8.717, 10.813, 0.441], [7.306, 8.182, 7.532], [10.403, 1.835, 1.233], [0.864, 7.31, 6.941], [0.762, 10.356, 0.721], [3.578, 4.226, 9.049], [9.85, 4.425, 1.852], [0.071, 6.499, 10.884], [7.098, 3.911, 6.928], [0.093, 9.009, 5.151], [3.404, 8.433, 7.348], [10.69, 3.967, 10.485], [0.847, 4.689, 8.343], [8.171, 0.431, 5.323], [0.291, 0.265, 3.389], [7.309, 1.666, 2.44], [2.055, 4.256, 0.237], [8.233, 2.875, 10.756], [10.871, 6.33, 4.623], [3.177, 10.763, 1.217], [8.76, 8.788, 5.416], [3.116, 2.022, 10.824], [4.82, 7.955, 9.54], [0.854, 0.821, 9.681], [1.635, 10.156, 7.583], [1.284, 4.99, 2.437], [6.881, 9.912, 2.084], [4.28, 5.665, 0.252], [5.693, 3.213, 9.958], [4.844, 8.444, 1.217], [3.683, 0.217, 9.013], [8.124, 3.777, 4.17], [3.127, 2.195, 4.438], [2.142, 7.599, 1.136], [7.841, 8.675, 10.023], [4.478, 5.713, 7.021], [0.116, 1.064, 5.604], [3.881, 0.302, 5.936], [9.524, 7.106, 7.801], [0.095, 8.644, 9.41], [7.511, 7.518, 2.849], [4.791, 3.243, 1.714], [8.711, 5.043, 9.295], [5.515, 7.16, 5.326], [5.516, 9.821, 7.391], [6.447, 6.112, 8.688], [3.007, 6.543, 4.181], [4.467, 2.913, 6.894], [5.716, 0.392, 0.16], [1.521, 2.356, 2.36], [2.425, 9.163, 10.168], [9.737, 10.461, 7.048], [2.317, 6.809, 9.442], [7.175, 4.596, 1.555]], "Ta": [[0.457, 3.569, 1.278], [10.021, 10.56, 4.956], [4.97, 10.351, 1.534], [0.672, 8.371, 0.242], [7.01, 0.261, 3.643], [1.64, 8.374, 8.259], [8.113, 7.02, 9.075], [1.316, 1.895, 4.168], [4.123, 3.631, 0.041], [10.15, 7.451, 5.983], [8.616, 4.618, 0.401], [10.234, 0.061, 1.636], [7.169, 7.818, 4.61], [3.776, 7.436, 0.006], [2.455, 0.276, 10.469], [1.445, 5.392, 4.197]], "Ti": [[8.306, 4.518, 5.735], [3.757, 10.342, 7.429], [10.026, 3.97, 8.442], [1.228, 5.398, 10.038]], "Zr": [[7.574, 10.24, 7.034], [6.405, 3.476, 3.059], [5.609, 4.232, 8.172], [7.431, 1.109, 10.419], [0.207, 0.819, 7.775], [2.524, 3.803, 7.418], [5.315, 7.656, 7.637], [8.089, 8.562, 1.041]]}}, "run_times": ["melt and quench on the learned potential PET-MAD-S 1.6 (with VASP's single points, to correct its pressure), 6 runs (98 to 101 atoms): 5,844 to 7,824 s each on 4 vCPUs (AMD EPYC).", "r²SCAN+rVV10 relaxation in VASP, 6 runs (98 to 101 atoms): 1,002 to 2,825 s each on 16 vCPUs (AMD EPYC).", "r²SCAN response to a field in VASP, 4 runs (98 to 101 atoms): 1,620 to 2,477 s each on 16 vCPUs (AMD EPYC, Intel Xeon).", "r²SCAN+rVV10 force constants in VASP, 4 runs (98 to 101 atoms): 1,260 to 1,845 s each on 16 vCPUs (AMD EPYC).", "r²SCAN+rVV10 elastic constants in VASP, 6 runs (98 to 101 atoms): 1,704 to 2,985 s each on 16 vCPUs (AMD EPYC, Intel Xeon).", "HSE06 levels in VASP, 4 runs (98 to 101 atoms): 235 to 697 s each on 16 vCPUs (AMD EPYC).", "r²SCAN optical spectrum in VASP, 4 runs (98 to 101 atoms): 918 to 1,301 s each on 16 vCPUs (AMD EPYC)."]}